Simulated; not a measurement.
{"formula": "Rb4PtP2", "space_group": "R-3m", "property": "effective masses", "method": {"name": "r²SCAN+rVV10 without spin–orbit coupling or phonons, as the bare bands' conductivity masses, averaged over each edge's carriers at 300 K", "program": "The DFT code and BoltzTraP2 26.3.1", "known_error": "We have no test on magnets or on bands as narrow as its holes', whose masses depend strongly on the functional, and whose real carriers often hop as small polarons."}, "notes": ["A carrier's mass is the harmonic mean over directions.", "The distance to the next band is the least at one k-point, among the states within 0.1 eV of the edge.", "The masses are averaged over magnetic domains.", "Spin–orbit coupling on its heavy atoms can change the masses markedly.", "The moments are held in their order, which a real crystal may have lost at 300 K. Another order, even of nearly the same energy, can halve or double a heavy mass.", "The remaining notes are on the crystal's structure and ground state.", "Without a U, the gap in r²SCAN+rVV10 of a compound with moments on an open d shell can be several times too narrow.", "The magnetic orders were compared without spin–orbit coupling, which is strong on Pt, and can change which is lowest.", "r²SCAN+rVV10 can choose the wrong magnetic order, or give one to a crystal that really has none."], "caution": "Some of these results are doubtful; see the notes after them.", "values": {"electron_mass_mₑ": 1.7, "electron_masses_by_direction_mₑ": {"in the ab plane": 1.6, "along c": 2.0}, "electron_density_of_states_mass_mₑ": 1.8, "effective_density_of_conduction_states_at_300_K_per_cm3": 6e+19, "distance_to_the_next_conduction_band_of_its_spin_eV": 0.2, "hole_mass_mₑ": 4.7, "hole_masses_by_direction_mₑ": {"in the ab plane": 3.7, "along c": 10}, "hole_density_of_states_mass_mₑ": 6.5, "effective_density_of_valence_states_at_300_K_per_cm3": 4.2e+20, "distance_to_the_next_valence_band_of_its_spin_eV": 0.06}, "structure": {"cell": {"a": 5.769, "c": 26.845}, "sites": [["Rb", "6c", 0, 0, 0.2111], ["Rb", "6c", 0, 0, 0.3724], ["Pt", "3a", 0, 0, 0], ["P", "6c", 0, 0, 0.0835]], "relaxed_in": "r²SCAN+rVV10", "starting_structure": "a calculated one from the Alexandria database"}, "ground_state": {"method": "r²SCAN+rVV10", "program": "dft", "energy_above_hull_meV_per_atom": 29, "magnetic_order": "antiferromagnetic"}, "notes_on_the_results": {"notes": ["The gap of these bands, 0.50 eV, is well under HSE06's, 1.02, but HSE06 can overstate the gaps of such compounds, so either may be the nearer.", "The real crystal may be a metal, without these band edges.", "The magnetic cell is twice as large as the crystal's primitive cell. That folds the bands, so the next band can be the same one, brought from another wavevector.", "The remaining notes are on the crystal's structure and ground state.", "A non-collinear magnetic order, of which none was calculated, is likely to be lower.", "In its magnetic order, a distortion strains the crystal by up to 0.2%, which is averaged out in the structure that is given."]}, "run_times": {"this_property": ["r²SCAN+rVV10 single point with band energies, 6 runs (14 atoms, 80 k-points, spin-polarised): from 11 s (bands at 1 k-point) to 55 s (bands at 320 k-points) on 16 vCPUs, summing to 3.1 min.", "BoltzTraP2, band interpolation and Boltzmann transport (14 atoms, 8 bands, 386 irreducible k-points): 4 s on 4 vCPUs (Intel Xeon).", "Together these used 51 vCPU-minutes."]}}